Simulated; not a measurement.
{"formula": "Sc4Ti2Sn3C3", "space_group": "C2/c", "property": "Bader charges", "method": {"name": "r²SCAN, with Bader's analysis of the density", "program": "our DFT code", "known_error": "In our tests on over 100 crystals, our DFT code's and VASP's mean charges of an element differed by 0.01 e in the median, and by about 0.3 e at most, in perchlorates, where our DFT code's match a calculation with all the electrons."}, "notes": ["A Bader charge is not an oxidation state: in a salt it's usually smaller, and in an alloy it also counts how the atoms share the space.", "Our own script averages the atoms' charges, and gives any maximum of the density on a bond between two like atoms of a non-metal or metalloid to those atoms.", "Electrons between the atoms, as in an electride, count as an atom's unless the density has a maximum there.", "The values leave out spin–orbit coupling.", "The remaining notes are on the crystal's structure and ground state.", "r²SCAN puts grey tin, the reference for Sn, about 0.1 eV per atom too far below white tin, the metal (against the real difference in Mehl et al., arXiv:2010.07168). So a metal's formation energy can be about 0.1 eV too high for each Sn atom, as our fit to measured intermetallics also finds, with a wide scatter. That changes its energy above the hull only where elemental Sn is a competing phase."], "structure": {"cell": {"a": 9.904, "b": 5.717, "c": 14.752, "beta": 103.02}, "sites": [["Sc", "8f", 0.1122, 0.078, 0.0855], ["Sc", "8f", 0.2186, 0.0859, 0.4145], ["Ti", "8f", 0.0608, 0.4141, 0.9254], ["Sn", "4e", 0, 0.897, 0.25], ["Sn", "8f", 0.1567, 0.4264, 0.2489], ["C", "4c", 0.25, 0.25, 0], ["C", "8f", 0.0773, 0.2679, 0.5]], "relaxed_in": "r²SCAN", "starting_structure": "a calculated one from the Open Quantum Materials Database"}, "values": {"mean_charges_e": {"Sc": 1.6, "Ti": 1.55, "Sn": -1.0, "C": -2.17}, "mean_basin_volumes_Å3": {"Sc": 10.7, "Ti": 10.4, "Sn": 30.2, "C": 16.5}}, "ground_state": {"method": "r²SCAN", "program": "our DFT code", "energy_above_hull_meV_per_atom": 29, "magnetic_order": "none"}, "run_times": {"this_property": ["Our DFT code, r²SCAN single point with Bader charges (24 atoms, 243 k-points): 18 s on 16 vCPUs (AMD EPYC)."]}}